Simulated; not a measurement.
{"formula": "InGeSe", "space_group": "R-3m", "property": "Raman spectrum", "method": {"name": "harmonic modes at Γ, from force constants by displacements in r²SCAN+rVV10, and Born charges and Raman tensors by perturbation theory in r²SCAN, with Placzek's formula for a powder's areas at 532 nm and 300 K, off resonance", "program": "The DFT code, with our own scripts for the modes, their symmetries and their areas", "known_error": "In our tests on 40 insulators, half of 110 measured Raman lines were met within 1.4%, and nine in ten within 7%."}, "notes": ["Strongest means of largest area. Widths aren't calculated, and a narrow line may stand taller.", "Only a few kinds of bond are examined in naming a mode's motion, so it may also stretch others."], "caution": "Some of these results are doubtful; see the notes after them.", "values": {"lines_allowed_by_symmetry": 6, "strongest_line_cm-1": null, "strongest_line_percent_of_area": null, "strongest_line_efficiency_1e-9_per_cm_per_sr": null, "total_efficiency_1e-9_per_cm_per_sr": null, "lines": [{"frequency_cm-1": 37, "symmetry": "Eg", "area_percent_of_strongest": null, "kinetic_energy_and_motion": "In 61%, Se 38%"}, {"frequency_cm-1": 84, "symmetry": "A1g", "area_percent_of_strongest": null, "kinetic_energy_and_motion": "Se 50%, In 46%"}, {"frequency_cm-1": 176, "symmetry": "Eg", "area_percent_of_strongest": null, "kinetic_energy_and_motion": "Se 61%, In 39%"}, {"frequency_cm-1": 204, "symmetry": "A1g", "area_percent_of_strongest": null, "kinetic_energy_and_motion": "Se 47%, In 38%"}, {"frequency_cm-1": 268, "symmetry": "A1g", "area_percent_of_strongest": null, "kinetic_energy_and_motion": "Ge 83%, In 15%; stretches In–Ge"}, {"frequency_cm-1": 279, "symmetry": "Eg", "area_percent_of_strongest": null, "kinetic_energy_and_motion": "Ge 100%; stretches Ge–Ge"}], "optical_modes_by_where_symmetry_allows_them": {"Raman": "3A1g + 3Eg", "infrared": "2A2u + 2Eu"}, "mean_electronic_permittivity": 9.54}, "structure": {"cell": {"a": 4.016, "c": 35.146}, "sites": [["In", "6c", 0, 0, 0.2529], ["Ge", "6c", 0, 0, 0.1784], ["Se", "6c", 0, 0, 0.3779]], "relaxed_in": "r²SCAN+rVV10", "starting_structure": "a calculated one from the Alexandria database"}, "ground_state": {"method": "r²SCAN+rVV10", "program": "dft", "energy_above_hull_meV_per_atom": 6, "magnetic_order": "none"}, "notes_on_the_results": {"notes": ["In r²SCAN+rVV10 the least direct gap is only 0.40 eV, under our limit of 0.7 eV, below which a response of third order depends strongly on the gap, and may not be converged. So the lines' areas are unsettled, and nothing that rests on them counts as a value.", "Its lines under 50 cm⁻¹ aren't counted among the strongest, in the shares or in the efficiencies. They lie close to the laser's own line, and their areas go nearly as the inverse square of an unsure frequency. As calculated, and in percent of the strongest line above 50 cm⁻¹, the area is 12 at 37 cm⁻¹.", "By the unsettled areas, the line of largest area above 50 cm⁻¹, at 84 cm⁻¹ and of symmetry A1g, has an efficiency of 24059 × 10⁻⁹ per cm and steradian, and 56% of the area of all the lines above 50 cm⁻¹. Together, they have 42792 × 10⁻⁹ per cm and steradian.", "In the vibration at 84 cm⁻¹, with the largest move of an atom taken as 0.1 Å, the first-order changes of length include +0.02 Å for Ge–Ge (2.46 Å long) and +0.05 Å for In–Ge (2.62 Å long).", "With a least direct gap of only 0.40 eV in r²SCAN+rVV10, the Raman strengths are rough, and in our test a gap of 1.2 eV gave ZnO the wrong strongest line. They grow fast as a gap narrows, so any error in the gap shows in them, and a laser of 2.33 eV that is near the real gap, or above it, gives other strengths, by resonance.", "A separate calculation of its harmonic spectrum, by frozen waves, found no imaginary mode at its own wavevectors.", "The remaining notes are on the crystal's structure and ground state.", "In r²SCAN+rVV10, a gap as narrow as this crystal's is often half the real one, or less."]}, "run_times": {"this_property": ["r²SCAN+rVV10 finite-difference Γ-point phonons with their ground state (6 atoms, 338 k-points): 72 s on 4 vCPUs (AMD EPYC).", "r²SCAN DFPT permittivity and Born charges with their ground state (6 atoms, 338 k-points, further k-points of its own for the field's response): 2.2 min on 4 vCPUs (AMD EPYC 9R45).", "r²SCAN DFPT Raman tensors and χ⁽²⁾ with their ground state (6 atoms, 6×6×6 k-mesh, 13×13×13 k-mesh for the density and further k-points of its own for the field's response): 12 min on 16 vCPUs (AMD EPYC).", "Together these used 3.5 vCPU-hours."]}}